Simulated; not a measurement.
{"formula": "CsSmCdSe3", "space_group": "Cmcm", "property": "a U for most anions' p and metals' d shells, and the gap", "method": {"name": "ACBN0, starting from the crystal as relaxed in r²SCAN+rVV10", "program": "Octopus 16.4; Quantum ESPRESSO 7.5", "run_in": "PBEsol+U by ACBN0", "as_run": ["Octopus calculated a U, less its J, for each shell below, from its own orbitals and occupations by ACBN0, self-consistently in PBEsol, without spin or spin–orbit coupling and with no atom moved."], "by_quantity": ["band gap: PBEsol with ACBN0's U's"], "in_general": "ACBN0 gives most anions' p shells and most metals' filled or filling d shells a U, from their Hartree–Fock energy, self-consistently in PBEsol without spin–orbit coupling. Its orbitals aren't orthogonalised, which can change gaps by 1 eV. A magnet starts from its ground state's order, and its orbitals' states aren't searched. On 67 crystals, four magnetic, our tests missed measured gaps by 0.5 eV on average, and by up to 2.4. Octopus calculates the U's and the bands, and Quantum ESPRESSO checks the gap with the same U's. Our own scripts read the gaps from them.", "caveats": ["Our PAW files hold the 4f electrons of Sm in the core, as those of a trivalent ion, so its 4f moments and levels are left out unless a method treats that shell by name."]}, "notes": ["Octopus calculated a U, less its J, for each shell below, from its own orbitals and occupations by ACBN0, self-consistently in PBEsol, without spin or spin–orbit coupling and with no atom moved.", "The band edges were sought on the k-mesh, and at the ground state's own edges and nearest valleys.", "The 4f electrons of Sm are held in the core, so their levels are left out of the gap.", "The pseudopotential of Sm was made with PBE."], "values": {"band_gap_by_ACBN0_in_eV": 3.0, "mean_U_of_the_most_electronegative_anion's_p_shell_by_ACBN0_in_eV": 3.9}, "structure": {"cell": {"a": 4.306, "b": 15.795, "c": 11.225}, "sites": [["Cs", "4c", 0, 0.2572, 0.25], ["Sm", "4a", 0, 0, 0], ["Cd", "4c", 0, 0.5419, 0.25], ["Se", "4c", 0, 0.9399, 0.25], ["Se", "8f", 0, 0.3771, 0.5483]], "relaxed_in": "r²SCAN+rVV10", "starting_structure": "a measured one from the Crystallography Open Database"}, "notes_on_the_results": {"notes": ["Hubbard U: Cd 4d 13.59, Se1 4p 3.96 and Se2 4p 3.93 eV. No other shell gets one. A state counts towards a U by its share on that shell, so the U is smaller, often by half, where the shell's band mixes with another.", "Band gap: those U's give 3.00 eV (Quantum ESPRESSO, which checks it, gives 3.01 eV). It is direct. In plain PBEsol, on the same structure, the gap is 1.97 eV."]}, "run_times": {"this_calculation": ["Octopus, PBEsol ACBN0 self-consistent DFT+U ground state with a second run without U (12 atoms, 16 k-points, 26×48×66 real-space grid): 25 min on 16 vCPUs (AMD EPYC)."]}}